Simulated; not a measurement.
{"formula": "ZnV2O4", "space_group": "I4_1/a", "property": "dielectric response", "method": {"name": "PBEsol+U (U = 2.4 eV on V) perturbation theory, at 0 K, in its magnetic order and averaged over that order's domains", "program": "dft", "known_error": "In our tests of PBEsol on magnetic insulators, nearly all with a U, the electronic permittivity was typically 17% above the measured one (17 crystals, whose mean errors ran from 5 to 40%), and the static one typically 15% off, mostly too high, and at worst by about 43% (19, many measured at room temperature)."}, "notes": ["The indices and the reflectance, at normal incidence, hold well below the gap and above the vibrations, and the polarisability is by Clausius and Mossotti's relation. A single permittivity is a mean over directions, and the single index and the reflectance follow from the mean electronic permittivity. The principal indices are listed lowest first, and the birefringence is their spread.", "Tensors have x along a and y in the plane of a and b, and a Born tensor is that of the atom at its site's listed position, with a row for each direction of the field.", "The listed frequencies are harmonic, at Γ and transverse, with each degenerate set given once. Stability away from Γ wasn't calculated.", "The remaining notes are on the crystal's structure and ground state.", "In our tests on oxides, the gap in r²SCAN with a U missed measured ones by 0.5 eV on average, and was about as often too wide as too narrow.", "r²SCAN+U can choose the wrong magnetic order, or give one to a crystal that really has none.", "With a U, an order of the d orbitals can distort a crystal far more than it really does."], "caution": "Some of these results are doubtful; see the notes after them.", "structure": {"origin_choice": 2, "cell": {"a": 5.976, "c": 8.332}, "sites": [["Zn", "4a", 0, 0.25, 0.125], ["V", "8d", 0, 0, 0.5], ["O", "16f", 0.0077, 0.0194, 0.7397]], "relaxed_in": "r²SCAN+U (U = 1 eV on V)", "starting_structure": "a measured one from the Crystallography Open Database"}, "values": {"static_permittivity": 12.9, "electronic_permittivity": 5.98, "ionic_permittivity": 6.93, "refractive_index": 2.45, "principal_refractive_indices": [2.4, 2.4, 2.535], "birefringence": 0.135, "reflectance_below_the_gap": 0.176, "electronic_polarisability_Å3_per_formula_unit": 11.0, "static_permittivity_tensor": [[12.1, 0, 0], [0, 12.1, 0], [0, 0, 14.5]], "electronic_permittivity_tensor": [[5.76, 0, 0], [0, 5.76, 0], [0, 0, 6.43]], "born_charges_e": [{"site": "Zn", "mean": 2.3, "tensor": [[2.27, 0.01, 0], [-0.01, 2.27, 0], [0, 0, 2.34]]}, {"site": "V", "mean": 3.2, "tensor": [[2.54, -0.62, -0.32], [-0.88, 3.59, 0.92], [-0.61, 0.85, 3.49]]}, {"site": "O", "mean": -2.18, "tensor": [[-2.13, -0.09, -0.19], [0.04, -2.07, -0.1], [0.27, -0.08, -2.33]]}], "infrared_active_frequencies_cm-1": [164, 165, 179, 267, 329, 334, 415, 423, 456, 467, 589, 598], "permittivity_that_each_adds": [0.22, 0.7, 0.23, 0.4, 0.18, 0.44, 0.21, 1.38, 2.36, 0.26, 0.24, 0.32], "other_optical_frequencies_cm-1": [178, 178, 194, 258, 343, 353, 383, 409, 411, 416, 460, 476, 477, 555, 581, 636, 663], "highest_polar_longitudinal_frequency_cm-1": 669}, "ground_state": {"method": "r²SCAN+U", "program": "dft", "energy_above_hull_meV_per_atom": 0, "magnetic_order": "antiferromagnetic"}, "notes_on_the_results": {"notes": ["Perturbation theory here doesn't take r²SCAN+U with spin, so the crystal was relaxed again in PBEsol+U, with a U of 2.4 eV on V. These results are for that crystal, and the structure that is given is the one from which it began. The new cell is 0.8% smaller, and its gap on the k-mesh is 1.36 eV.", "Of the 6.93 that the ions add to the mean permittivity, 2.36 comes from the vibration at 456 cm⁻¹ (kinetic energy 67% O and 33% V), 1.38 from that at 423 cm⁻¹ (69% O and 31% V) and 0.70 from that at 165 cm⁻¹ (48% Zn, 36% V and 16% O). The lowest vibration that adds 0.1 or more is at 164 cm⁻¹ (48% Zn, 35% V and 16% O), and adds 0.22. The polar vibrations' mean frequency, weighted by what each adds and taken over inverse squares, is 303 cm⁻¹.", "The lowest optical vibration's kinetic energy is 48% Zn, 35% V and 16% O, and the highest one's 100% O.", "With so narrow a gap the electronic permittivity can be far off.", "The structure's symmetry forbids piezoelectricity.", "The remaining notes are on the crystal's structure and ground state.", "The crystal's relaxation began in space group Fd-3m with 14 atoms in the primitive cell, and didn't keep that symmetry."]}, "run_times": {"this_property": ["PBEsol+U single point, 2 runs (28 atoms, 36 k-points, spin-polarised): 35 to 84 s each on 4 vCPUs.", "PBEsol+U search for the lowest filling of the orbitals (28 atoms, 8 k-points, spin-polarised, light settings): 3.9 min on 4 vCPUs (Intel Xeon).", "PBEsol+U relaxation, 2 runs (28 atoms, spin-polarised): 61 s (150 k-points, 2 steps) and 1.8 min (36 k-points, 7 steps) on 16 vCPUs.", "PBEsol+U single point with band energies, 3 runs (28 atoms, 150 k-points, spin-polarised): from 30 s (bands at 10 k-points) to 54 s (bands at 54 k-points) on 16 vCPUs (AMD EPYC), summing to 1.9 min.", "PBEsol+U DFPT Γ-point phonons, permittivity and Born charges with their ground state (28 atoms, 72 k-points, 96-point k-mesh for the field's response in a reduced basis, spin-polarised): 57 min on 16 vCPUs (AMD EPYC).", "Together these used 17 vCPU-hours."]}}